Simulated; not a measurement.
{"formula": "Ti2MoNi", "space_group": "P4/mmm", "property": "plasma frequency and Fermi velocity", "method": {"name": "r²SCAN", "program": "The DFT code and BoltzTraP2 26.3.1", "known_error": "In our tests on 28 metals, its plasma frequencies missed the measured ones by 13% in the median and were mostly too high, most of all in the magnets Fe and FeSn, at 1.7 and 2.6 times the measured."}, "notes": ["BoltzTraP2 interpolated the bands from 792 irreducible k-points. The sums over the Fermi surface are at 300 K, without spin–orbit coupling. The plasma frequency is Drude's, unscreened. All electrons are taken to have one mean free path λ, which isn't calculated. Correlations that make electrons heavier are left out."], "values": {"plasma_frequency_eV": 4.94, "rms_fermi_velocity_1e5_m_per_s": 4.64, "resistivity_times_mean_free_path_1e-16_ohm_m2": 9.84, "lowest_plasma_frequency_eV": 4.33, "highest_plasma_frequency_eV": 5.97, "resistivity_times_mean_free_path_along_best_axis_1e-16_ohm_m2": 7.19, "resistivity_times_mean_free_path_along_worst_axis_1e-16_ohm_m2": 12.1}, "structure": {"cell": {"a": 4.296, "c": 3.134}, "sites": [["Ti", "2e", 0, 0.5, 0.5], ["Mo", "1a", 0, 0, 0], ["Ni", "1c", 0.5, 0.5, 0]], "relaxed_in": "r²SCAN", "starting_structure": "a calculated one from the Open Quantum Materials Database"}, "ground_state": {"method": "r²SCAN", "program": "dft", "energy_above_hull_meV_per_atom": 21, "magnetic_order": "none"}, "notes_on_the_results": {"notes": ["The plasma frequency is 4.33 eV in the ab plane and 5.97 along c, with a root mean square of 4.94. On their own k-mesh, these sums have 0.63 states per eV and atom at the Fermi level.", "The resistivity times λ is 12.1 × 10⁻¹⁶ Ω m² in the ab plane and 7.19 along c, with a harmonic mean of 9.84.", "The remaining notes are on the crystal's structure and ground state.", "The crystal lies 21 meV per atom above another structure of this formula, one from the Materials Project in space group Fm-3m."]}, "run_times": {"this_property": ["r²SCAN single point with band energies, 5 runs (4 atoms, 784 k-points): from 8 s (bands at 135 k-points) to 14 s (bands at 792 k-points) on 4 vCPUs (Intel Xeon), summing to 57 s.", "BoltzTraP2, band interpolation and Boltzmann transport, 3 runs (4 atoms, 5 bands): from 6 s (315 irreducible k-points) to 11 s (792 irreducible k-points) on 4 vCPUs (AMD EPYC), summing to 24 s.", "Together these used 5.4 vCPU-minutes."]}}